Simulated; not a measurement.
{"formula": "VS", "space_group": "P6_3/mmc", "property": "altermagnetism and spin splitting", "method": {"name": "r²SCAN", "program": "dft", "known_error": "Its classing of a given order agreed with a second analysis for all 137 antiferromagnets in our tests, so it is as sure as the calculated order and structure."}, "notes": ["These values belong to the calculated collinear order, which may well not be the real one, and another order would have others.", "The remaining notes are on the crystal's structure and ground state.", "A non-collinear magnetic order, of which none was calculated, may be lower.", "r²SCAN can choose the wrong magnetic order, or give one to a crystal that really has none."], "caution": "The crystal's structure or ground state is in some doubt; see the notes after the results.", "structure": {"cell": {"a": 3.518, "c": 5.848}, "sites": [["V", "2a", 0, 0, 0], ["S", "2c", "1/3", "2/3", 0.25]], "relaxed_in": "r²SCAN", "starting_structure": "a calculated one from the Materials Project"}, "values": {"is_altermagnet": false, "largest_spin_moment_within_a_sphere_μB": 2.22, "best_other_order_less_best_altermagnet_meV_per_magnetic_atom": -163}, "ground_state": {"method": "r²SCAN", "program": "dft", "energy_above_hull_meV_per_atom": 0, "magnetic_order": "antiferromagnetic"}, "notes_on_the_results": {"notes": ["In the calculated order, spins are opposed in all of the V–V pairs at 2.92 Å and in 2/3 at 3.52 Å. The real crystal's pattern can be another.", "It isn't an altermagnet, since a translation takes one spin's atoms to the other's, which makes the two spins' bands the same at every k-point. Of the orders that were searched, the best altermagnet lies 163 meV per V higher. That compares the best order of each sort on the structure and k-points of the search's rougher runs, and so leaves out what each gains by relaxing.", "The remaining notes are on the crystal's structure and ground state.", "In its magnetic order, a distortion strains the crystal by up to 1.0% and shifts atoms by up to 0.09 Å, which is averaged out in the structure that is given.", "Without a U, the gap in r²SCAN of a compound with moments on an open d shell can be several times too narrow."]}}